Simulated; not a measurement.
{"material": "amorphous Ta₂O₅", "defect": "I in place of O", "method": "These results are calculated by density functional theory, in the hybrid HSE06 unless a key names another functional. The film is modelled by 6 periodic cells, with no surface, which were chosen from 8 for a low energy and a wide gap. First the learned potential PET-MAD-S 1.6 quenched them from the melt at about 70 K/ps, with springs to keep hot anions from pairing. r²SCAN then aged each by keeping whichever of over 100 local disturbances lowered it, and r²SCAN+rVV10 relaxed it to zero stress. Plain r²SCAN then relaxed its atoms once more. Each site is a random O atom of a cell. The film only relaxes about the defect, and isn't melted or annealed with it, so an impurity that was there during growth may be bonded otherwise. Our plane-wave PAW DFT code relaxed each charge at fixed volume and spin, first in r²SCAN (500 eV) from distorted starts and from the neighbouring charges' structures, and then in HSE06 (450 eV) from the best of those, at Γ. Spin–orbit coupling and zero-point motion are left out. Charged cells have Kumagai and Oba's correction, and vertical levels that of Gake et al., both in our own code, with the film's dielectric constants from perturbation theory in r²SCAN, at Γ in one to three of its cells.", "known_error": "In our tests, mostly on vacancies, H and main-group guests in oxides and nitrides, a site's thermodynamic level in HSE06 moved by 0.05 eV in VASP at the same structures (root mean square), by 0.2 in a cell four times as large, and by 0.2 with 60% more starts, which moved a mean of six sites by 0.1. Most hardly moved, and a few by 1 eV or more. Those starts moved HSE06's vertical levels by 0.4 eV, and formation energies in both HSE06 and r²SCAN by 0.2, apart from two sites in Si₃N₄. Where we compared them, HSE06's gaps of such cells lay from about 1.5 eV under measured ones (SiO₂ and AlN) to about 1 over (Nb₂O₅), so whether a level near an edge is in a real film's gap isn't settled.", "check_against_measurements": "In HSE06, eleven vertical levels in amorphous oxides were 0.9 eV from measured absorption, photoemission and detrapping energies (root mean square), which misses our bar of 0.6, though an absorption also has the attraction that these leave out. The error in a change was 1.2 eV, against 2.1 for predicting none. HSE06's thermodynamic levels in two silicate glasses failed against redox potentials in melts: under 80% of pairs were in order, and changes were worse than predicting none. A melt compensates each charge and these cells don't, and the errors follow the defect's charge, by about 1 eV for each unit.", "definitions": "A level is the Fermi level at which two relaxed charges are equal in energy, whatever barrier lies between them. A vertical level keeps the atoms of its first charge, and has no attraction between electron and hole. Each method's edges are its own highest filled and lowest empty levels of the same cell with nothing added. They can be tail states, and they and the film's own traps can lie on the miscoordinated atoms that a fast quench leaves. U is the level at which a charge gains an electron less that at which it loses one. It is given only at sites where every carrier is on or beside the defect, so its mean needn't be the difference of the mean levels. A carrier counts as spread if under about half of it lies in a sphere of 15 atoms' volume. So small a cell can't hold a shallow, hydrogen-like state. A state with no unpaired electron is spin-restricted. Each method has its own state of each charge, which is the lowest that it found, except that one with a spread carrier has to be 0.7 eV lower to count, and one with a carrier trapped elsewhere 0.5 eV. Charges that weren't tried can be lower, as the film itself can trap further carriers. A bond is any contact within 0.45 Å of the covalent radii's sum that no third atom bridges at over 80°. Formation energies have the Fermi level at the method's own valence edge, and exchange atoms with solid I₂ and O₂ molecules. They leave out what the glass itself gained, where undoing the defect shows a gain. An atom's spin or share is that in its Voronoi cell.", "charges_tried": ["+1", "0", "−1"], "site": "2 of 6", "place_angstrom": [7.64, 4.14, 8.94], "bonds_of_the_O_that_was_there_in_r2scan": "Ta at 1.81, Ta at 2.05 Å", "the_host_cells_atoms_by_number_of_bonds_in_r2scan": {"O": {"2": 39, "3": 36}, "Ta": {"5": 3, "6": 19, "7": 7, "8": 1}}, "structure_before_relaxing_made_from_the_r2scan_host": {"lattice_angstrom": [[10.972, 0.326, 0.178], [0.326, 10.692, 0.306], [0.178, 0.302, 11.403]], "positions_angstrom": {"O1": [9.12, 1.11, 5.41], "O2": [6.64, 9.66, 9.04], "O3": [6.94, 6.23, 7.43], "O4": [2.41, 11.3, 6.2], "O5": [-0.69, 6.85, 5.86], "O6": [0.71, 10.57, 8.87], "O7": [4.7, 2.61, 10.35], "O8": [5.0, 7.22, 8.99], "O9": [5.05, 10.96, 4.93], "O10": [4.13, 5.21, 5.41], "O11": [1.78, 2.2, 9.85], "O12": [7.24, 2.14, 0.61], "O13": [6.12, 8.64, 3.87], "O14": [2.3, 6.56, 7.61], "O15": [3.1, 6.68, 10.69], "O16": [1.21, -0.17, 0.06], "O17": [9.2, 5.9, 4.28], "O18": [11.85, 8.94, 10.78], "O19": [10.72, 2.73, 11.84], "O20": [6.11, 3.66, 3.48], "O21": [3.36, 7.73, 4.37], "O22": [10.75, 1.38, 3.61], "O23": [0.74, 7.41, 3.54], "O24": [1.09, 4.45, 0.43], "O25": [10.9, 8.22, 8.24], "O26": [6.83, 5.93, 4.72], "O27": [7.34, 10.65, 6.46], "O28": [9.76, 2.86, 9.66], "O29": [2.49, 4.42, 9.53], "O30": [5.36, 8.13, 11.57], "O31": [5.08, 6.54, 2.51], "O32": [4.83, 9.87, 7.11], "O33": [9.37, 0.71, 1.64], "O34": [8.5, 4.32, 6.14], "O35": [7.92, 8.31, 6.05], "O36": [9.06, 9.84, 4.25], "O37": [0.17, 4.16, 8.31], "O38": [1.68, 2.04, 1.8], "O39": [10.62, 2.53, 6.91], "O40": [9.73, 5.13, 11.0], "O41": [5.32, 7.67, 6.09], "O42": [-1.21, 10.54, 10.7], "O43": [2.3, 7.06, 1.43], "O44": [9.37, 5.84, 7.84], "O45": [1.03, 5.11, 5.94], "O46": [9.27, 8.24, 10.52], "O47": [0.05, 4.51, 2.79], "O48": [8.17, 2.11, 7.61], "O49": [3.13, 0.96, 8.37], "O50": [4.05, 9.06, 2.14], "O51": [7.53, 6.54, 10.31], "O52": [1.52, 9.93, 2.88], "O53": [2.13, 5.14, 3.78], "O54": [3.35, 3.11, 3.4], "O55": [2.87, 3.1, 7.06], "O56": [10.34, 6.9, 1.13], "O57": [4.72, 1.64, 1.7], "O58": [1.23, 2.74, 4.7], "O59": [5.44, 5.37, 10.97], "O60": [3.26, 9.29, 9.56], "O61": [6.61, 10.23, 1.36], "O62": [3.38, 4.55, 1.39], "O63": [5.05, 10.72, 10.9], "O64": [4.38, 2.5, 5.35], "O65": [4.72, 4.62, 8.47], "O66": [7.19, 1.25, 9.94], "O67": [7.52, 7.62, 1.45], "O68": [7.94, 5.13, 1.75], "O69": [11.21, 10.17, 6.13], "O70": [0.66, 6.06, 9.71], "O71": [6.82, 1.14, 3.43], "O72": [8.72, 3.01, 3.49], "O73": [9.09, 10.19, 8.16], "O74": [5.35, 1.66, 7.69], "Ta75": [2.46, 8.34, 2.86], "Ta76": [4.45, 6.31, 12.17], "Ta77": [7.82, 4.61, 3.48], "Ta78": [5.12, 9.08, 9.89], "Ta79": [0.24, 5.82, 4.24], "Ta80": [0.33, 6.09, 7.58], "Ta81": [2.77, 3.79, 5.21], "Ta82": [5.98, 8.61, 1.94], "Ta83": [0.95, 6.64, -0.04], "Ta84": [8.39, 6.34, 6.15], "Ta85": [1.78, 3.88, 2.24], "Ta86": [0.42, 0.71, 1.55], "Ta87": [5.6, 1.16, 0.05], "Ta88": [11.29, 4.23, 10.46], "Ta89": [8.83, 1.56, -0.27], "Ta90": [9.37, 9.85, 6.15], "Ta91": [8.78, 6.74, 11.74], "Ta92": [8.68, 1.03, 3.46], "Ta93": [0.26, 1.14, 5.36], "Ta94": [10.26, 9.46, 9.58], "Ta95": [5.11, 2.06, 3.51], "Ta96": [3.45, 2.87, 8.94], "Ta97": [7.32, 11.47, 8.37], "Ta98": [3.45, 6.04, 8.92], "Ta99": [6.5, 5.53, 9.11], "Ta100": [6.09, 9.38, 5.7], "Ta101": [3.84, 0.93, 6.44], "Ta102": [4.97, 6.63, 4.59], "Ta103": [2.15, 10.82, 9.91], "Ta104": [9.28, 3.69, 7.79], "I105": [7.64, 4.14, 8.94]}}, "gap_in_hse06_ev": 4.84, "gap_in_r2scan_ev": 3.73, "levels": [{"charges": "+1/0", "above_valence_edge_in_hse06_ev": 4.23, "below_conduction_edge_in_hse06_ev": 0.61, "above_valence_edge_in_r2scan_ev": 3.44, "notes_on_hse06": ["Here a carrier lies mainly on the film's atoms beyond the defect's first neighbours at charge 0, in a trap that the film has anyway or that the defect made."]}, {"charges": "0/−1", "above_valence_edge_in_hse06_ev": 4.11, "below_conduction_edge_in_hse06_ev": 0.73, "above_valence_edge_in_r2scan_ev": 3.36, "notes_on_hse06": ["Here a carrier lies mainly on the film's atoms beyond the defect's first neighbours at charge 0 and −1, in a trap that the film has anyway or that the defect made."]}, {"charges": "+1/−1", "above_valence_edge_in_hse06_ev": 4.17, "below_conduction_edge_in_hse06_ev": 0.67, "above_valence_edge_in_r2scan_ev": 3.4, "notes_on_hse06": ["Here a carrier lies mainly on the film's atoms beyond the defect's first neighbours at charge −1, in a trap that the film has anyway or that the defect made."]}], "states_in_hse06": [{"charge": "+1", "unpaired_electrons": 0, "lowest_of_the_charges_tried_at_fermi_levels": "below 4.17 eV", "formation_energy_in_r2scan_ev": 3.73, "correction_included_in_hse06_ev": 0.34, "bonds_of_the_added_I": "Ta at 2.58, Ta at 2.86, Ta at 3.12 Å", "unpaired_electrons_tried_in_either_method": [0], "starts": {"HSE06": 1, "r²SCAN": 8}, "largest_force_ev_per_angstrom": 0.028, "relaxed_positions_of_atoms_that_moved_over_0.15_angstrom": {"O1": [9.28, 1.0, 5.41], "O2": [6.56, 9.53, 9.04], "O3": [6.86, 6.1, 7.42], "O4": [2.57, 11.21, 6.06], "O5": [-0.73, 7.14, 5.78], "O8": [4.72, 7.29, 8.97], "O12": [7.24, 1.93, 0.68], "O14": [2.25, 6.52, 7.43], "O17": [9.18, 5.82, 4.41], "O25": [11.19, 8.4, 8.23], "O27": [7.47, 10.52, 6.42], "O28": [10.02, 2.75, 9.69], "O29": [2.31, 4.35, 9.54], "O34": [8.81, 4.36, 6.49], "O37": [-0.02, 4.29, 8.31], "O39": [10.98, 2.28, 6.92], "O40": [9.76, 5.24, 10.9], "O44": [9.29, 6.47, 7.93], "O45": [0.73, 5.15, 5.96], "O48": [8.44, 1.78, 7.73], "O51": [7.43, 6.8, 10.21], "O63": [4.86, 10.73, 10.92], "O65": [4.47, 4.77, 8.59], "O66": [7.1, 0.99, 9.96], "O69": [11.34, 10.04, 5.97], "O70": [0.89, 6.18, 9.62], "O73": [9.14, 9.95, 8.08], "O74": [5.57, 1.5, 7.56], "Ta80": [0.21, 6.24, 7.55], "Ta90": [9.48, 9.62, 6.05], "Ta93": [0.44, 0.95, 5.23], "Ta97": [7.41, 11.21, 8.37], "Ta98": [3.07, 6.06, 8.96], "Ta99": [6.18, 6.03, 9.12], "Ta104": [9.63, 3.25, 7.74], "I105": [7.39, 3.78, 9.44]}}, {"charge": "0", "unpaired_electrons": 1, "carriers": "some trapped elsewhere in the film", "formation_energy_in_r2scan_ev": 7.18, "bonds_of_the_added_I": "Ta at 2.62, Ta at 2.84, Ta at 3.12 Å", "atoms_with_most_spin": [{"atom": "Ta99", "spin": 0.35, "from_the_added_atom_angstrom": 2.6, "bonds": "O at 1.85, O at 1.90, O at 1.98, O at 2.10, O at 2.22, I at 2.62 Å"}, {"atom": "Ta78", "spin": 0.26, "from_the_added_atom_angstrom": 5.7, "bonds": "O at 1.86, O at 1.91, O at 1.94, O at 1.95, O at 2.05 Å"}], "other_minima": [{"uncorrected_energy_over_this_in_hse06_ev": 0.24, "unpaired_electrons": 1}], "unpaired_electrons_tried_in_either_method": [1], "starts": {"HSE06": 3, "r²SCAN": 12}, "largest_force_ev_per_angstrom": 0.015, "relaxed_positions_of_atoms_that_moved_over_0.15_angstrom": {"O1": [9.28, 1.02, 5.4], "O4": [2.57, 11.23, 6.06], "O5": [-0.77, 7.2, 5.77], "O8": [4.58, 7.32, 8.83], "O12": [7.25, 1.92, 0.68], "O14": [2.21, 6.45, 7.36], "O20": [6.12, 3.66, 3.31], "O25": [11.21, 8.41, 8.22], "O27": [7.47, 10.55, 6.4], "O28": [10.04, 2.75, 9.67], "O29": [2.27, 4.32, 9.5], "O34": [8.77, 4.39, 6.49], "O37": [-0.05, 4.32, 8.32], "O39": [10.97, 2.31, 6.92], "O40": [9.81, 5.26, 10.93], "O44": [9.27, 6.5, 7.94], "O45": [0.61, 5.15, 5.95], "O46": [9.42, 8.22, 10.45], "O48": [8.44, 1.82, 7.7], "O51": [7.48, 6.75, 10.33], "O55": [2.99, 3.02, 7.01], "O59": [5.38, 5.51, 11.03], "O65": [4.45, 4.77, 8.59], "O66": [7.18, 1.03, 9.94], "O69": [11.35, 10.06, 5.95], "O70": [0.91, 6.2, 9.6], "O73": [9.18, 9.98, 8.06], "O74": [5.57, 1.53, 7.57], "Ta80": [0.19, 6.25, 7.54], "Ta81": [2.87, 3.7, 5.15], "Ta90": [9.49, 9.62, 6.05], "Ta93": [0.43, 0.97, 5.23], "Ta97": [7.41, 11.25, 8.34], "Ta98": [3.04, 6.04, 8.92], "Ta99": [6.12, 6.12, 9.16], "Ta104": [9.61, 3.29, 7.73], "I105": [7.42, 3.85, 9.45]}}, {"charge": "−1", "unpaired_electrons": 0, "carriers": "some trapped elsewhere in the film", "lowest_of_the_charges_tried_at_fermi_levels": "above 4.17 eV", "formation_energy_in_r2scan_ev": 10.53, "correction_included_in_hse06_ev": -0.18, "bonds_of_the_added_I": "Ta at 2.69, Ta at 2.82, Ta at 3.09 Å", "trapped_pairs": [{"what": "a pair of electrons", "mainly_on": [{"atom": "Ta99", "share": 0.28, "from_the_added_atom_angstrom": 2.7, "bonds": "O at 1.87, O at 1.97, O at 2.02, O at 2.08, O at 2.22, I at 2.69 Å"}, {"atom": "Ta78", "share": 0.26, "from_the_added_atom_angstrom": 5.5, "bonds": "O at 1.86, O at 1.94, O at 2.00, O at 2.02, O at 2.04 Å"}]}], "other_minima": [{"uncorrected_energy_over_this_in_hse06_ev": 0.32, "unpaired_electrons": 2}], "unpaired_electrons_tried_in_either_method": [0, 2], "starts": {"HSE06": 2, "r²SCAN": 23}, "largest_force_ev_per_angstrom": 0.023, "relaxed_positions_of_atoms_that_moved_over_0.15_angstrom": {"O1": [9.26, 1.03, 5.39], "O2": [6.71, 9.52, 8.94], "O3": [6.8, 6.21, 7.49], "O4": [2.54, 11.22, 6.07], "O5": [-0.81, 7.24, 5.78], "O8": [4.46, 7.34, 8.71], "O11": [1.9, 2.09, 9.96], "O12": [7.26, 1.91, 0.7], "O14": [2.16, 6.35, 7.32], "O17": [9.11, 5.87, 4.41], "O20": [6.09, 3.66, 3.3], "O25": [11.22, 8.42, 8.22], "O26": [6.76, 5.81, 4.77], "O27": [7.45, 10.56, 6.4], "O28": [10.05, 2.75, 9.67], "O29": [2.22, 4.28, 9.49], "O34": [8.71, 4.4, 6.5], "O37": [-0.1, 4.34, 8.33], "O39": [10.93, 2.32, 6.93], "O40": [9.82, 5.28, 10.95], "O44": [9.23, 6.53, 7.95], "O45": [0.47, 5.14, 5.94], "O46": [9.43, 8.23, 10.45], "O48": [8.41, 1.84, 7.69], "O51": [7.46, 6.73, 10.41], "O52": [1.54, 10.04, 2.99], "O53": [2.02, 5.08, 3.92], "O55": [2.98, 2.99, 7.02], "O59": [5.36, 5.48, 11.04], "O62": [3.3, 4.64, 1.52], "O63": [5.17, 10.6, 10.89], "O65": [4.41, 4.74, 8.62], "O66": [7.2, 1.04, 9.94], "O69": [11.32, 10.07, 5.95], "O70": [0.91, 6.21, 9.59], "O73": [9.18, 10.0, 8.04], "O74": [5.54, 1.54, 7.58], "Ta78": [5.19, 8.88, 9.79], "Ta80": [0.15, 6.26, 7.54], "Ta81": [2.87, 3.69, 5.16], "Ta84": [8.31, 6.38, 6.3], "Ta87": [5.59, 0.99, -0.01], "Ta90": [9.47, 9.62, 6.04], "Ta93": [0.4, 0.99, 5.24], "Ta97": [7.39, 11.26, 8.34], "Ta98": [3.0, 6.01, 8.9], "Ta99": [6.02, 6.17, 9.2], "Ta104": [9.57, 3.31, 7.75], "I105": [7.44, 3.9, 9.5]}}]}